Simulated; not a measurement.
{"conductor": "Mo (bcc)", "grain_boundary": "asymmetric 52.2° boundary (3 -4 0)/(2 -11 10) (Σ75)", "guest": "F", "series": ["One F atom in each repeat of the asymmetric 52.2° boundary (3 -4 0)/(2 -11 10) (Σ75) of Mo (bcc)"], "method_of_the_energies": "Plane-wave PAW DFT in our DFT code, at 0 K, without vibrations or spin–orbit coupling. The periodic cell has 296 atoms, and two boundaries about 16 Å apart, which an inversion makes alike. r²SCAN relaxed its atoms (to 0.015 eV/Å, on a coarser mesh, and without the program's test for saddles) and its third vector. The energies are single points on a mesh of 14 k-points in the whole zone, in a single layer along the normal, with a Gaussian smearing of 0.15 eV extrapolated to none, and with the search for lower electronic states on. Those in PBEsol and RPBE are on r²SCAN's structures, scaled evenly to each method's own bulk volume. The plane waves fade out smoothly around 570 eV in r²SCAN, 510 eV in PBEsol and 510 eV in RPBE. The segregation energy is the cost of moving the guest to the boundary from the perfect crystal, so a negative one favours the boundary. In the perfect crystal the guest has the lowest of 3 forms that r²SCAN relaxed, in holes that a learned potential proposed or in an atom's place. That cell is fixed, and has 144 sites and 64 k-points. Any of the host's atoms that are gained or lost count at the bulk's energy. The clean boundary has the same cutoffs and k-points.", "method_of_the_resistance": "Landauer transmission at zero bias between two semi-infinite perfect crystals, from plane-wave PAW DFT in our DFT code, in r²SCAN, PBEsol and LAK (the meta-GGA of Lebeda, Aschebrock and Kümmel), all on one structure. The junction's potential comes from a slab of 437 atoms, with about 15 Å or more of each crystal, k-points that span 38 Å or more, a Gaussian smearing of 0.1 eV and no search for lower electronic states. Each crystal's potential comes from a bulk run of its own. The plane waves fade out smoothly around 570 eV in r²SCAN, 510 eV in PBEsol and 570 eV in LAK. The conductance per area, G, is averaged over the electrons' energies at 300 K, with the atoms at rest, and is summed over 32 inequivalent k-points in r²SCAN, on a fixed mesh of 10×6. With G₁ and G₂ the perfect crystals' ballistic conductances, the specific resistance is 1/G − (1/G₁ + 1/G₂)/2, a formula that takes the arriving electrons' directions to be randomised. 1 fΩ m² is 10⁻¹⁵ Ω m². The junction is one boundary of the periodic cell, cut midway to the next on each side, and not relaxed again. The program's second, refined self-consistent run was left out.", "structure_found_by": "The clean boundary is the lowest that r²SCAN relaxed after a search on learned potentials. The learned potential PET-MAD relaxed one F atom in each of 250 of the boundary's holes, which gave 129 unlike sites that lie within 4 Å of its plane and beside a disturbed atom. This series takes that potential's three lowest, and others spread evenly over its ranks. This one was number 92 from the lowest, and r²SCAN relaxed it, with no annealing. The guests repeat with the cell.", "tests": "For three lone O and C atoms at such boundaries in Ru and Cu, finer meshes at the boundary changed the segregation energy by at most 0.025 eV (2.5%). A finer sum over k-points, with 15 Å of each crystal in place of 11, changed the added resistance by at most 3% of itself. Thicker grains weren't tested with a guest. Without one, grains about 1.7 times as thick changed the resistance by 7% in MoSi2, by 4% in Cu and by under 2% in seven other conductors. On 15 ordered grain boundaries in 11 conductors, 25 Å of each crystal in the slab changed the resistance by at most 0.5%. As a second code, SIESTA with TBtrans repeated 21 of our smaller general boundaries and faults in PBEsol, on the same structures and by the same formula. Of those, 9 had guests, and all were drawn at random. Our DFT code's whole resistance differed from SIESTA's by a median 0.9%, and by at most 19%.", "lab_check": "We found no usable measurement of what a known amount of an impurity adds to a boundary's resistance. On elemental metals' clean boundaries this method missed its lab check, as in earlier studies, since real polycrystals resisted up to several times as much. These energies haven't been compared with measurements.", "geometry": {"chosen": "At random, from the boundaries with unlike planes on the two sides that fit a small periodic cell, are turned by over 15° and lie over 10° from a symmetric one, leaving out those near Σ3 to Σ11. It stands for a general boundary, but isn't a draw from a real film's.", "lower grain": {"plane": "(3 -4 0)", "along_x": "[0 0 -1]"}, "upper grain": {"plane": "(2 -11 10)", "along_x": "[-1 -2 -2]"}, "disorientation_deg": 52.2, "that_smallest_equivalent_rotation's_axis_from_the_boundary's_normal_deg": 90, "sigma": 75, "largest_strain_of_either_grain_in_the_plane_percent": 0.0, "r²SCAN_lattice_constants_A": [3.151, 3.151, 3.151]}, "guests_per_nm2": 0.67, "segregation_energy_eV": {"r²SCAN": -0.89, "PBEsol": -0.75, "RPBE": -0.69}, "resistance": {"r²SCAN": {"specific_resistance_fOhm_m2": 1.02, "conductance_per_fOhm_m2": 0.5349, "perfect_crystal's_ballistic_conductance_per_fOhm_m2": {"lower grain": 1.19, "upper grain": 1.17}, "percent_of_channels_reflected": {"lower grain": 54.9, "upper grain": 54.2}, "percent_that_must_reflect_for_want_of_a_channel_at_the_same_wavevector_of_this_cell": {"lower grain": 6.0, "upper grain": 4.0}, "change_in_the_resistance_on_every_other_k_point_percent": -0.1}, "PBEsol": {"specific_resistance_fOhm_m2": 0.973, "conductance_per_fOhm_m2": 0.557, "perfect_crystal's_ballistic_conductance_per_fOhm_m2": {"lower grain": 1.22, "upper grain": 1.21}, "percent_of_channels_reflected": {"lower grain": 54.5, "upper grain": 53.8}, "percent_that_must_reflect_for_want_of_a_channel_at_the_same_wavevector_of_this_cell": {"lower grain": 5.0, "upper grain": 4.0}, "change_in_the_resistance_on_every_other_k_point_percent": 0.2}, "LAK": {"specific_resistance_fOhm_m2": 1.08, "conductance_per_fOhm_m2": 0.5089, "perfect_crystal's_ballistic_conductance_per_fOhm_m2": {"lower grain": 1.15, "upper grain": 1.13}, "percent_of_channels_reflected": {"lower grain": 55.6, "upper grain": 54.9}, "percent_that_must_reflect_for_want_of_a_channel_at_the_same_wavevector_of_this_cell": {"lower grain": 6.0, "upper grain": 4.0}, "change_in_the_resistance_on_every_other_k_point_percent": 0.2}}, "its_range_across_methods_as_percent_of_their_mean": 10.9, "resistivity_that_one_such_boundary_across_a_line_every_10_nm_would_add_uOhm_cm": {"r²SCAN": 10.2, "PBEsol": 9.73, "LAK": 10.8}, "the_clean_boundary": {"r²SCAN_energy_J_m2": 2.03, "specific_resistance_fOhm_m2": {"r²SCAN": 0.945, "PBEsol": 0.906, "LAK": 0.999}}, "added_resistance": {"fOhm_m2": {"r²SCAN": 0.076, "PBEsol": 0.067, "LAK": 0.086}, "as_percent_of_the_clean": {"r²SCAN": 8.0, "PBEsol": 7.4, "LAK": 8.6}, "agreement": "Every method has the resistance rise.", "fOhm_m2_on_every_other_k_point": {"r²SCAN": 0.078, "PBEsol": 0.069, "LAK": 0.091}}, "the_boundary": {"about": "In r²SCAN, against the perfect crystal with as many atoms. An atom is disturbed if its dozen or so nearest neighbours lie, as a root mean square, over 0.27 Å from their places on either side. Those counts, the distances and the holes are of the host's atoms alone. A guest's neighbours reach to 1.25 times its shortest bond to another element, allowing for the atoms' sizes.", "guests": [{"height_over_the_boundary's_plane_A": -2.4, "neighbours_A": [["Mo", 2.07], ["Mo", 2.08], ["Mo", 2.13], ["Mo", 2.23]], "Voronoi_volume_A3": 13.2, "Bader_charge_e": -0.82}], "the_guest_in_the_bulk": {"sort": "in an atom's place", "neighbours_A": [["Mo", 2.16], ["Mo", 2.32], ["Mo", 2.32], ["Mo", 2.33], ["Mo", 2.34]], "Voronoi_volume_A3": 14.8, "Bader_charge_e": -0.79}, "farthest_that_a_host_atom_moved_A": 1.05, "with_the_guests": {"repeat's_area_A2": 148.9, "excess_volume_A3_per_A2": 0.32, "disturbed_atoms_per_nm2": 36.3, "thickness_of_their_layer_A": 7.4, "change_in_pairs_within_3.8_A_per_nm2": {"Mo–Mo": -13.4}, "shortest_distances_A": {"Mo–Mo": {"here": 2.4, "in_the_bulk": 2.73}}, "roomiest_hole's_distance_to_its_atoms_A": {"here": 2.24, "in_the_bulk": 1.76}}, "clean": {"repeat's_area_A2": 148.9, "excess_volume_A3_per_A2": 0.23, "disturbed_atoms_per_nm2": 31.6, "thickness_of_their_layer_A": 5.2, "change_in_pairs_within_3.8_A_per_nm2": {"Mo–Mo": -7.4}, "shortest_distances_A": {"Mo–Mo": {"here": 2.39, "in_the_bulk": 2.73}}, "roomiest_hole's_distance_to_its_atoms_A": {"here": 2.23, "in_the_bulk": 1.76}}}, "structure": {"repeat_in_the_plane_A": [[9.4523, 0.0, 0.0], [-3.1508, 15.7539, 0.0]], "lower_crystal": {"fills_the_heights_below_A": -0.158, "vectors_A": [[-3.1508, 0.0, 0.0], [0.0, -15.7539, 0.0], [1.5754, -2.2055, 0.3151]], "atoms_A": [["Mo", 4.726, 7.877, 0.0]]}, "atoms_between_A": [["Mo", 4.726, 7.869, -0.005], ["Mo", -1.575, 7.877, 0.0], ["Mo", 1.575, 7.885, 0.005], ["Mo", 3.188, 5.681, 0.291], ["Mo", 6.331, 5.676, 0.294], ["Mo", 0.035, 5.682, 0.301], ["Mo", 1.623, 3.482, 0.586], ["Mo", 7.921, 3.475, 0.592], ["Mo", 4.771, 3.479, 0.6], ["Mo", 0.029, 1.301, 0.872], ["Mo", 3.182, 1.263, 0.905], ["Mo", 6.311, 1.261, 0.926], ["Mo", 4.692, 14.806, 1.283], ["Mo", -1.595, 14.811, 1.282], ["Mo", 1.553, 14.806, 1.302], ["Mo", -0.045, 12.604, 1.609], ["Mo", 6.245, 12.575, 1.615], ["Mo", 3.088, 12.599, 1.626], ["Mo", -1.625, 10.376, 1.897], ["Mo", 4.673, 10.375, 1.909], ["Mo", 1.53, 10.385, 1.934], ["Mo", 6.285, 8.161, 2.216], ["Mo", 0.003, 8.168, 2.222], ["Mo", 3.148, 8.166, 2.233], ["Mo", 7.921, 5.975, 2.531], ["Mo", 4.763, 5.988, 2.539], ["Mo", 1.62, 5.971, 2.538], ["Mo", 3.227, 3.816, 2.784], ["Mo", 6.372, 3.813, 2.791], ["Mo", 0.074, 3.808, 2.793], ["Mo", 1.636, 1.591, 3.05], ["Mo", 7.924, 1.581, 3.058], ["Mo", 4.778, 1.574, 3.083], ["Mo", 6.287, 15.242, 3.294], ["Mo", -0.019, 15.101, 3.533], ["Mo", 3.066, 15.104, 3.653], ["Mo", -1.604, 12.876, 3.793], ["Mo", 4.508, 12.845, 3.804], ["Mo", 1.447, 12.96, 3.873], ["Mo", 6.2, 10.666, 4.071], ["Mo", -0.104, 10.731, 4.081], ["Mo", 3.054, 10.68, 4.118], ["Mo", -1.615, 8.453, 4.366], ["Mo", 1.602, 8.417, 4.441], ["Mo", 4.698, 8.468, 4.457], ["F", 6.107, 13.838, 4.8], ["Mo", 6.394, 6.229, 4.805], ["Mo", 3.238, 6.26, 4.808], ["Mo", 0.086, 6.228, 4.833], ["Mo", 4.875, 4.114, 5.023], ["Mo", 8.031, 4.084, 5.04], ["Mo", 1.727, 4.078, 5.04], ["Mo", 0.15, 1.876, 5.141], ["Mo", 3.31, 1.915, 5.148], ["Mo", 6.451, 1.883, 5.156], ["Mo", -1.616, 15.506, 5.75], ["Mo", 2.79, 13.091, 6.157], ["Mo", 1.365, 10.946, 6.237], ["Mo", -0.307, 13.181, 6.24], ["Mo", -1.863, 11.084, 6.257], ["Mo", 4.615, 11.182, 6.278], ["Mo", -0.119, 8.765, 6.36], ["Mo", 6.258, 8.718, 6.496], ["Mo", 1.092, 15.511, 6.529], ["Mo", 3.743, 15.354, 6.618], ["Mo", 3.179, 8.722, 6.672], ["Mo", 5.956, 13.871, 6.874], ["Mo", 4.949, 6.538, 7.147], ["Mo", 8.128, 6.556, 7.218], ["Mo", 8.254, 1.745, 7.239], ["Mo", 3.479, 4.267, 7.261], ["Mo", 1.792, 6.334, 7.278], ["Mo", 2.038, 1.902, 7.28], ["Mo", 0.278, 4.094, 7.291], ["Mo", 6.684, 4.372, 7.323], ["Mo", 5.181, 2.132, 7.333], ["Mo", 1.086, 8.759, 8.43], ["Mo", -1.616, 9.452, 8.468], ["Mo", 5.178, 10.108, 8.485], ["Mo", 2.607, 11.001, 8.526], ["Mo", -0.045, 11.662, 8.573], ["Mo", 6.766, 12.342, 8.63], ["Mo", 1.479, 13.915, 8.678], ["Mo", 4.095, 13.174, 8.7], ["Mo", -1.151, 14.686, 8.725], ["Mo", 5.669, 15.388, 9.014], ["Mo", 6.145, 0.358, 9.132], ["Mo", 3.473, 1.032, 9.308], ["Mo", 0.763, 1.902, 9.461], ["Mo", 7.594, 2.69, 9.481], ["Mo", 2.309, 4.09, 9.593], ["Mo", 4.956, 3.357, 9.611], ["Mo", -0.312, 4.894, 9.687], ["Mo", 6.511, 5.591, 9.735], ["Mo", 3.934, 6.272, 9.746], ["Mo", 1.382, 6.934, 10.157], ["Mo", -1.208, 7.693, 10.248], ["Mo", 5.623, 8.395, 10.289], ["Mo", 3.043, 9.177, 10.477], ["Mo", 0.42, 9.972, 10.645], ["Mo", 7.244, 10.669, 10.707], ["Mo", 4.62, 11.403, 10.763], ["Mo", 1.987, 12.174, 10.853], ["Mo", -0.646, 12.905, 10.889], ["Mo", 6.18, 13.624, 10.999], ["Mo", 3.532, 14.361, 11.115], ["Mo", 0.89, 15.073, 11.209], ["Mo", 1.405, 0.054, 11.351], ["Mo", 8.198, 0.801, 11.449], ["Mo", 5.574, 1.541, 11.562], ["Mo", 2.929, 2.265, 11.674], ["Mo", 0.294, 3.018, 11.765], ["Mo", 7.122, 3.761, 11.852], ["Mo", 4.487, 4.498, 11.921], ["Mo", 1.881, 5.207, 12.051], ["Mo", -0.752, 5.94, 12.182], ["Mo", 6.089, 6.668, 12.256], ["Mo", 3.495, 7.41, 12.389], ["Mo", 0.875, 8.145, 12.543], ["Mo", -1.749, 8.883, 12.64], ["Mo", 5.104, 9.616, 12.741], ["Mo", 2.5, 10.365, 12.853], ["Mo", -0.136, 11.111, 12.962], ["Mo", 6.691, 11.848, 13.045], ["Mo", 4.067, 12.575, 13.138], ["Mo", 1.426, 13.308, 13.238], ["Mo", -1.208, 14.047, 13.329], ["Mo", 5.609, 14.777, 13.441], ["Mo", 2.97, 15.504, 13.542], ["Mo", 3.493, 0.485, 13.65], ["Mo", 0.853, 1.217, 13.754], ["Mo", 7.674, 1.953, 13.853], ["Mo", 5.044, 2.691, 13.954], ["Mo", 2.42, 3.428, 14.056], ["Mo", -0.211, 4.163, 14.165], ["Mo", 6.613, 4.895, 14.268], ["Mo", 4.005, 5.632, 14.37], ["Mo", 1.388, 6.366, 14.496], ["Mo", -1.238, 7.099, 14.604], ["Mo", 5.598, 7.838, 14.712], ["Mo", 2.99, 8.576, 14.83], ["Mo", 0.368, 9.318, 14.939], ["Mo", 7.192, 10.051, 15.047], ["Mo", 4.575, 10.789, 15.15], ["Mo", 1.956, 11.525, 15.255], ["Mo", -0.676, 12.261, 15.357], ["Mo", 6.147, 12.993, 15.457], ["Mo", 3.514, 13.728, 15.557], ["Mo", 0.881, 14.46, 15.655], ["Mo", -1.752, 15.193, 15.759]], "upper_crystal": {"fills_the_heights_above_A": 15.811, "vectors_A": [[-9.4523, 0.0, 0.0], [3.1508, -15.7539, 0.0], [-2.6256, 0.7352, 0.105]], "atoms_A": [["Mo", 1.399, -0.561, 15.759]]}}, "run_times": ["relaxations of the guest in the boundary's holes, on the learned potential PET-MAD (296 atoms): 825 s on 32 vCPUs (Intel Xeon).", "r²SCAN relaxation of the boundary with its guest, in our DFT code (296 atoms): 511 s on 32 vCPUs (Intel Xeon).", "r²SCAN single points of the grains' perfect crystals, in our DFT code, 2 runs (1 atoms): 6 to 13 s each on one H200.", "r²SCAN relaxation of the clean boundary, in our DFT code (294 atoms): 18 s on one H200.", "relaxations of the guest in the perfect crystal's holes, on the learned potential PET-MAD (145 atoms): 76 s on 32 vCPUs (AMD EPYC).", "r²SCAN relaxation of the guest in the perfect crystal, in our DFT code, 3 runs (144 to 145 atoms): 24 to 29 s each on one H200.", "r²SCAN single point of the perfect supercell, in our DFT code, 2 runs (144 atoms): 13 to 64 s each on one H200.", "r²SCAN single point of the guest in the perfect crystal, in our DFT code (144 atoms): 110 s on one H200.", "PBEsol relaxation of the bulk, in our DFT code (1 atoms): 7 s on 16 vCPUs (AMD EPYC).", "PBEsol single point of the guest in the perfect crystal, in our DFT code (144 atoms): 56 s on one H200.", "PBEsol single point of the perfect supercell, in our DFT code (144 atoms): 38 s on one H200.", "RPBE relaxation of the bulk, in our DFT code (1 atoms): 9 s on 16 vCPUs (AMD EPYC).", "RPBE single point of the guest in the perfect crystal, in our DFT code (144 atoms): 60 s on one H200.", "RPBE single point of the perfect supercell, in our DFT code (144 atoms): 38 s on one H200.", "r²SCAN single point of the bicrystal with its guests, in our DFT code (296 atoms): 368 s on one H100.", "PBEsol single point of the bicrystal with its guests, in our DFT code (296 atoms): 111 s on one H100.", "PBEsol single points of the grains' perfect crystals, in our DFT code (1 atoms): 12 s on one H200.", "RPBE single point of the bicrystal with its guests, in our DFT code (296 atoms): 105 s on one H100.", "RPBE single points of the grains' perfect crystals, in our DFT code (1 atoms): 12 s on one H200.", "r²SCAN single point of the bicrystal, in our DFT code (294 atoms): 183 s on one H200.", "PBEsol single point of the bicrystal, in our DFT code (294 atoms): 83 s on one H200.", "RPBE single point of the bicrystal, in our DFT code (294 atoms): 97 s on one H100.", "r²SCAN transmission in our DFT code, in which at least one calculation stopped for want of memory (437 atoms): 2,284 s on 32 vCPUs (Intel Xeon).", "r²SCAN transmission in our DFT code (437 atoms): 1,150 s on one H100.", "PBEsol transmission in our DFT code (437 atoms): 940 s on one H100.", "LAK transmission in our DFT code, in which at least one calculation stopped for want of memory: 2,603 s on 32 vCPUs (AMD EPYC).", "LAK transmission in our DFT code (437 atoms): 1,205 s on one H100.", "r²SCAN transmission in our DFT code (436 atoms): 541 s on one H200.", "PBEsol transmission in our DFT code (436 atoms): 451 s on one H200.", "LAK transmission in our DFT code (436 atoms): 591 s on one H200.", "r²SCAN relaxation of the boundary with its guests taken out again, in our DFT code (294 atoms): 1,308 s on 32 vCPUs (AMD EPYC 9755)."]}